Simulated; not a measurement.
{"formula": "C14H13IN2O5", "space_group": "Cc", "property": "relaxed structure and formation energy", "method": {"name": "r²SCAN+rVV10", "program": "dft", "known_error": "On molecular and organic crystals with hydrogen in our tests, none with a Hubbard U, it put 14 formation energies 0.1 eV per atom below their measured enthalpies, and made volumes 5% too small, on average. Its competing phases and elements may have used any of our builds. Put on one zero, their energies agreed within 0.13 meV per atom in nine of ten, but about one magnetic run in fifty ended in another state."}, "notes": ["The values with spin–orbit coupling rest on a further run, with no atom moved. All the others leave it out.", "The hull is built from a list of measured and predicted phases of these elements, in the same method. Most of those were relaxed by a learned potential and then loosely by DFT, which in a few left the potential's cell as it was.", "The formation energy leaves out zero-point energy, which matters with so much hydrogen.", "The cohesive energy is relative to free atoms, and not to free molecules.", "An organic compound can lie far above the hull and still keep, since its bonds change only over high barriers.", "The groups are judged by their atoms' distances, and leave out bonds to metals.", "A label such as C1 counts that element's sites, in the structure's order.", "The formation energy is relative to graphite, H₂ molecules, O₂ molecules, N₂ molecules and solid I₂.", "Our list of phases has no other structure of this formula, so none was compared.", "In a crystal of molecules, the gap in r²SCAN+rVV10 was typically 35 to 45% narrower than by G₀W₀ in our tests."], "values": {"formation_energy_eV_per_atom": -0.233, "energy_above_hull_meV_per_atom": 311, "cohesive_energy_eV_per_atom": 4.91, "band_gap_eV": 3.19, "gap_is_direct": true, "least_direct_gap_eV": 3.19, "density_g_per_cm3": 1.95, "volume_Å3_per_atom": 10.12, "magnetic_order": "none", "formation_energy_with_spin_orbit_eV_per_atom": -0.233, "band_gap_with_spin_orbit_eV": 3.14, "least_direct_gap_with_spin_orbit_eV": 3.14, "covalent_groups_of_non_metals_per_formula_unit": {"C14H13IN2O5": 1}, "dimensions_of_bonding": 0, "is_polar": true, "nearest_neighbours_Å": {"C–H": 1.08, "C–O": 1.22, "C–N": 1.33, "N–N": 1.34, "C–C": 1.39, "C–I": 2.06}, "neighbours": {"C1 and C3": "1 N at 1.33 to 1.43 Å and 2 C at 1.39 to 1.48 Å", "C2": "1 N at 1.36 Å, 1 C at 1.39 Å (N–C–C 107°) and 1 I at 2.06 Å", "C4, C6, C8 and C9": "1 H at 1.08 Å and 2 C at 1.39 to 1.40 Å (C–C–C 118 to 121°)", "C5, C10 and C11": "3 H at 1.08 to 1.09 Å and 1 O at 1.43 to 1.44 Å", "C7": "1 O at 1.36 Å and 2 C at 1.39 and 1.40 Å", "C12 and C14": "2 O at 1.22 to 1.33 Å and 1 C at 1.47 to 1.48 Å", "C13": "3 C (1 at 1.39, 1 at 1.42 and 1 at 1.47 Å)", "H1, H2, H3, H4, H5, H6, H7, H8, H9, H10, H11, H12 and H13": "1 C at 1.08 to 1.09 Å", "O1 and O4": "1 C at 1.22 Å", "O2, O3 and O5": "2 C at 1.33 to 1.44 Å (115 to 117° apart)", "N1": "1 C at 1.33 Å and 1 N at 1.34 Å (C–N–N 106°)", "N2": "1 N at 1.34 Å and 2 C at 1.36 and 1.43 Å", "I": "1 C at 2.06 Å"}, "lowest_mixture_of_other_formulas": [{"formula": "C", "share_of_atoms": 0.371}, {"formula": "NH4HCO3", "space_group": "Pccn", "share_of_atoms": 0.286, "formation_energy_eV_per_atom": -0.965, "structure_is_from": "the Materials Project"}, {"formula": "H2O", "space_group": "R-3", "share_of_atoms": 0.171, "formation_energy_eV_per_atom": -1.067, "structure_is_from": "the Materials Project"}, {"formula": "NH4I", "space_group": "P4/nmm", "share_of_atoms": 0.171, "formation_energy_eV_per_atom": -0.499, "structure_is_from": "the Materials Project"}], "energy_above_that_mixture_meV_per_atom": 311}, "structure": {"cell": {"a": 22.626, "b": 9.574, "c": 6.869, "beta": 107.86}, "sites": [["C", "4a", 0, 0.0538, 0], ["C", "4a", 0.0191, 0.174, 0.5138], ["C", "4a", 0.1332, 0.1444, 0.5563], ["C", "4a", 0.1424, 0.2233, 0.3981], ["C", "4a", 0.1674, 0.3604, 0.0767], ["C", "4a", 0.1817, 0.098, 0.7212], ["C", "4a", 0.2032, 0.2508, 0.402], ["C", "4a", 0.242, 0.1306, 0.7249], ["C", "4a", 0.253, 0.2048, 0.5663], ["C", "4a", 0.3131, 0.4424, 0.0226], ["C", "4a", 0.392, 0.1489, 0.3706], ["C", "4a", 0.4063, 0.3807, 0.964], ["C", "4a", 0.4707, 0.4214, 0.9874], ["C", "4a", 0.4771, 0.3004, 0.4836], ["H", "4a", 0.1028, 0.253, 0.2704], ["H", "4a", 0.1398, 0.4412, 0.1203], ["H", "4a", 0.1376, 0.2719, 0.0096], ["H", "4a", 0.1724, 0.038, 0.8419], ["H", "4a", 0.1884, 0.4025, -0.0338], ["H", "4a", 0.2811, 0.0981, 0.8529], ["H", "4a", 0.3001, 0.2276, 0.5692], ["H", "4a", 0.287, 0.4046, 0.8713], ["H", "4a", 0.2927, 0.4623, 0.5584], ["H", "4a", 0.3143, 0.3625, 0.1363], ["H", "4a", 0.3427, 0.1596, 0.2915], ["H", "4a", 0.4, 0.1076, 0.5245], ["H", "4a", 0.4139, 0.0818, 0.2846], ["O", "4a", 0.0109, 0.298, 0.0535], ["O", "4a", 0.2179, 0.3176, 0.249], ["O", "4a", 0.3752, 0.4794, 0.0293], ["O", "4a", 0.3842, 0.2683, 0.8975], ["O", "4a", 0.417, 0.2883, 0.3826], ["N", "4a", 0.0607, 0.0398, 0.0279], ["N", "4a", 0.0715, 0.0984, 0.5373], ["I", "4a", 0.0198, 0.3879, 0.548]], "relaxed_in": "r²SCAN+rVV10", "before_relaxation": {"source": "a measured one from the Crystallography Open Database", "space_group": "Cc", "cell": {"a": 23.087, "b": 9.637, "c": 7.245, "beta": 106.96}, "sites": [["C", "4a", 0, 0.0532, 0], ["C", "4a", 0.0191, 0.1717, 0.5135], ["C", "4a", 0.1307, 0.1436, 0.5497], ["C", "4a", 0.1402, 0.2201, 0.4013], ["C", "4a", 0.1687, 0.3644, 0.1017], ["C", "4a", 0.1766, 0.0996, 0.7063], ["C", "4a", 0.1998, 0.2528, 0.4094], ["C", "4a", 0.2353, 0.1377, 0.7122], ["C", "4a", 0.2467, 0.2116, 0.567], ["C", "4a", 0.3173, 0.4386, 0.0325], ["C", "4a", 0.3923, 0.1546, 0.3844], ["C", "4a", 0.4084, 0.38, 0.966], ["C", "4a", 0.4709, 0.4228, 0.987], ["C", "4a", 0.4762, 0.3012, 0.4886], ["H", "4a", 0.1079, 0.2492, 0.2986], ["H", "4a", 0.1405, 0.423, 0.1392], ["H", "4a", 0.1481, 0.2835, 0.0374], ["H", "4a", 0.1689, 0.0468, 0.8039], ["H", "4a", 0.186, 0.4142, 0.016], ["H", "4a", 0.2674, 0.112, 0.8178], ["H", "4a", 0.2863, 0.2347, 0.5738], ["H", "4a", 0.2957, 0.4091, 0.9043], ["H", "4a", 0.2978, 0.4815, 0.5662], ["H", "4a", 0.3176, 0.3649, 0.1219], ["H", "4a", 0.3492, 0.161, 0.3306], ["H", "4a", 0.4018, 0.1171, 0.5125], ["H", "4a", 0.4084, 0.095, 0.3052], ["O", "4a", 0.0084, 0.2954, 0.056], ["O", "4a", 0.2157, 0.3231, 0.2695], ["O", "4a", 0.3787, 0.4734, 0.0402], ["O", "4a", 0.3864, 0.2734, 0.8902], ["O", "4a", 0.4186, 0.2909, 0.3915], ["N", "4a", 0.0587, 0.0418, 0.0235], ["N", "4a", 0.0696, 0.097, 0.5322], ["I", "4a", 0.0198, 0.3845, 0.5464]]}}, "measured": ["Measured at an unlisted temperature: a = 23.087 Å, b = 9.637 Å, c = 7.245 Å and β = 106.96° (Popa et al., CrystEngComm, 2019; COD 7234733). The relaxed volume is 8.1% smaller. In the measured cell, the relaxed fractional coordinates put every atom but H within 0.17 Å of its measured place, and every H within 0.38 Å. A measured place of H is often rough, above all where it was found with X-rays, which hardly see H and put it too near the atom that it is bonded to."], "notes_on_the_results": {"notes": ["DFT reaches this structure both by itself and after a learned potential has taken the relaxation's first steps. No distortion of lower symmetry was looked for, except any that an order of spins or orbitals brings, so the crystal may be unstable against one.", "Its volume ends 8% smaller than in the measured structure from which it began. The calculation leaves out thermal and zero-point expansion.", "The strongest bonds, judged by their lengths, form separate C₁₄H₁₃O₅N₂I groups, and the shortest contact between those is H–O at 2.20 Å. Between atoms other than H it is C–O at 2.95 Å.", "No moments survive from a start with parallel spins.", "The band gap is direct, at the zone-boundary point k = (0.5, 0.5, 0). The conduction bands are as low at the zone-boundary point k = (1, 0, 0), to within 0.01 eV. Here k is in the reciprocal axes of the conventional cell."]}, "run_times": {"relaxation_and_ground_state": ["The learned potential PET-MAD, first guess at the structure, which DFT may not use (70 atoms): 50 s on 4 vCPUs (AMD EPYC).", "r²SCAN+rVV10 single point, 3 runs (70 atoms): from 11 s (9 k-points) to 35 s (15 k-points, spin-polarised) on 16 vCPUs (Intel Xeon), summing to 79 s.", "r²SCAN+rVV10 relaxation, 5 runs (70 atoms): from 23 s (16 k-points, 2 steps) to 97 s (15 k-points, 14 steps) on 16 vCPUs (Intel Xeon), summing to 4.0 min.", "r²SCAN+rVV10 single point with band energies, 3 runs (70 atoms, 16 k-points): from 24 s (bands at 15 k-points) to 75 s (bands at 59 k-points) on 16 vCPUs (Intel Xeon), summing to 2.4 min.", "r²SCAN+rVV10+SOC single point with band energies (70 atoms, 9 k-points, bands at 11 k-points): 44 s on 16 vCPUs (Intel Xeon).", "Together these used 2.3 vCPU-hours."]}}